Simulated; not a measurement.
{"formula": "MnPt5Zn2", "space_group": "I4/mmm", "property": "Bader charges", "method": {"name": "r²SCAN, with Bader's analysis of the density", "program": "our DFT code", "known_error": "In our tests on over 100 crystals, our DFT code's and VASP's mean charges of an element differed by 0.01 e in the median, and by about 0.3 e at most, in perchlorates, where our DFT code's match a calculation with all the electrons."}, "notes": ["Sites are numbered by element in the order of the structure's list, and are given only where an element's atoms differ by 0.05 e or more.", "A Bader charge is not an oxidation state: in a salt it's usually smaller, and in an alloy it also counts how the atoms share the space.", "Our own script averages the atoms' charges, and gives any maximum of the density on a bond between two like atoms of a non-metal or metalloid to those atoms.", "Electrons between the atoms, as in an electride, count as an atom's unless the density has a maximum there.", "The values leave out spin–orbit coupling.", "The remaining notes are on the crystal's structure and ground state.", "r²SCAN can give a metal moments that are too large, or that the real one lacks, and can choose the wrong order."], "structure": {"cell": {"a": 3.988, "c": 14.707}, "sites": [["Mn", "2a", 0, 0, 0], ["Pt", "2b", 0, 0, 0.5], ["Pt", "8g", 0, 0.5, 0.132], ["Zn", "4e", 0, 0, 0.2498]], "relaxed_in": "r²SCAN", "starting_structure": "a calculated one from the Alexandria database"}, "values": {"mean_charges_e": {"Mn": 1.13, "Pt": -0.49, "Zn": 0.66}, "charges_of_unlike_sites_e": {"Pt1": -0.34, "Pt2": -0.52}, "mean_basin_volumes_Å3": {"Mn": 9.9, "Pt": 17.5, "Zn": 9.9}}, "ground_state": {"method": "r²SCAN", "program": "our DFT code", "energy_above_hull_meV_per_atom": 32, "magnetic_order": "antiferromagnetic"}, "run_times": {"this_property": ["Our DFT code, r²SCAN single point with Bader charges (16 atoms, 392 k-points, spin-polarised): 28 s on 16 vCPUs (AMD EPYC)."]}}